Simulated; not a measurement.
{"formula": "Sr4BiSbO", "space_group": "I4mm", "property": "phonon spectrum", "method": {"name": "harmonic phonons by finite displacements in r²SCAN+rVV10", "program": "The DFT code for the forces and phonopy 4.13 for the interpolation, with our own scripts for the force constants and sums", "known_error": "In our tests of r²SCAN on insulators without moments, the highest optical frequency at Γ, without any longitudinal shift, was typically 1.3% from the measured one (91 crystals) and the entropy at 298 K 1.2% (62), with nine in ten within about 6 and 4%, but one soft polar mode was 30% too low."}, "notes": ["The force constants are from frozen waves at 4 distinct wavevectors, on a superlattice that is at least 9 Å across.", "The LO–TO splitting is from Born charges and ε∞ found by perturbation theory with r²SCAN.", "The optical frequencies at Γ are without the shift of the longitudinal modes.", "On a superlattice under 10 Å across the displacements may be off by 5% or more, since it has few of the long waves on which they rest.", "The sums over the modes are given whether or not the crystal survives to each temperature, and leave out anharmonicity and thermal expansion.", "An instability between the calculated wavevectors could be missed, as could a weak one to a uniform strain.", "The Debye temperature is that of a Debye spectrum with the same mean frequency, and can lie far from the usual one, which rests on the sound waves.", "The dispersion's lines are in the reciprocal axes of the conventional cell, and run from Γ up to the wave that doubles the primitive cell. A point with * is interpolated, which is least sure for the lowest branches, and can make a real mode imaginary. At ζ = 0 the longitudinal modes have their shift for that direction. On a superlattice under 10 Å across, a low mode with * can be off by half or more, as one was in our test of HfVGe.", "Wavevectors q are in the reciprocal axes of the conventional cell.", "The vibrations are calculated without spin–orbit coupling, which can shift them with such heavy atoms.", "The remaining notes are on the crystal's structure and ground state.", "Without spin–orbit coupling, the gap in r²SCAN+rVV10 of a compound of Pb, Bi or Po can be far wider than the real one, as it is in PbTe and Bi₂Te₃.", "With spin–orbit coupling a gap in r²SCAN+rVV10 is usually too narrow, so it needn't be nearer the real one than the gap without."], "values": {"has_imaginary_modes": false, "highest_frequency_cm-1": 390, "optical_frequencies_at_gamma_cm-1": [61, 61, 82, 85, 85, 94, 96, 96, 100, 102, 102, 125, 136, 160, 160, 243, 294, 294], "highest_longitudinal_frequency_at_gamma_cm-1": 333, "frequencies_at_zone_boundary_cm-1": {"q = (0, 0, 1)": [30, 30, 53, 53, 59, 68, 89, 89, 94, 94, 95, 101, 101, 106, 133, 151, 160, 160, 272, 295, 295], "q = (1/2, 0, 1/2)": [53, 60, 65, 72, 75, 77, 82, 83, 88, 95, 106, 120, 124, 129, 136, 138, 144, 181, 208, 300, 390], "q = (1/2, 1/2, 0)": [61, 61, 68, 68, 69, 73, 76, 82, 90, 97, 101, 107, 112, 120, 124, 127, 171, 208, 218, 378, 379]}, "dispersion_cm-1": {"(ζ, 0, 0)": {"ζ = 0": [0, 0, 0, 61, 61, 82, 85, 89, 95, 96, 99, 100, 102, 122, 125, 136, 160, 165, 243, 294, 333], "ζ = 1/4*": [37, 39, 56, 66, 66, 81, 84, 84, 90, 96, 105, 106, 117, 122, 132, 139, 152, 172, 227, 297, 363], "ζ = 1/2*": [54, 60, 64, 70, 75, 80, 83, 83, 86, 96, 105, 124, 124, 125, 136, 138, 145, 181, 208, 300, 390], "ζ = 3/4*": [41, 47, 56, 63, 70, 76, 83, 84, 93, 94, 97, 106, 116, 129, 132, 142, 152, 170, 235, 298, 353], "ζ = 1": [30, 30, 53, 53, 59, 68, 89, 89, 94, 94, 95, 101, 101, 106, 133, 151, 160, 160, 272, 295, 295]}, "(ζ, ζ, 0)": {"ζ = 0": [0, 0, 0, 61, 61, 82, 85, 89, 95, 96, 99, 100, 102, 122, 125, 136, 160, 165, 243, 294, 333], "ζ = 1/8*": [26, 27, 46, 63, 64, 82, 85, 87, 90, 96, 99, 106, 111, 123, 126, 138, 154, 172, 234, 306, 342], "ζ = 1/4*": [47, 48, 63, 72, 74, 79, 82, 83, 87, 97, 100, 108, 121, 121, 133, 137, 150, 189, 218, 336, 359], "ζ = 3/8*": [58, 62, 65, 71, 74, 75, 77, 80, 93, 96, 99, 110, 116, 121, 126, 129, 165, 209, 209, 366, 374], "ζ = 1/2": [61, 61, 68, 68, 69, 73, 76, 82, 90, 97, 101, 107, 112, 120, 124, 127, 171, 208, 218, 378, 379]}, "(0, 0, ζ)": {"ζ = 0": [0, 0, 0, 61, 61, 85, 85, 92, 95, 96, 96, 100, 102, 102, 136, 154, 160, 160, 274, 294, 294], "ζ = 1/4*": [10, 10, 17, 60, 60, 86, 86, 91, 95, 96, 96, 100, 102, 102, 136, 153, 160, 160, 274, 294, 294], "ζ = 1/2*": [20, 20, 34, 57, 57, 85, 87, 87, 95, 96, 96, 101, 102, 102, 135, 152, 160, 160, 273, 294, 294], "ζ = 3/4*": [27, 27, 49, 54, 54, 77, 88, 88, 95, 95, 95, 101, 101, 105, 134, 151, 160, 160, 272, 295, 295], "ζ = 1": [30, 30, 53, 53, 59, 68, 89, 89, 94, 94, 95, 101, 101, 106, 133, 151, 160, 160, 272, 295, 295]}}, "density_of_states": {"bin_width_cm-1": 20, "percent_of_modes": [0, 2, 8, 20, 19, 11, 15, 6, 3, 2, 4, 1, 0, 0, 1, 2, 1, 2, 2, 1]}, "mean_frequency_cm-1": 128, "mean_frequency_by_element_cm-1": {"Sr": 111, "Bi": 69, "Sb": 97, "O": 291}, "debye_temperature_of_the_mean_frequency_K": 246, "widest_gap_cm-1": 20, "branch_groups": [{"branches": 19, "range_cm-1": [0, 274], "kinetic_energy_percent": {"Sr": 63, "Bi": 16, "Sb": 16}}, {"branches": 2, "range_cm-1": [294, 390], "kinetic_energy_percent": {"O": 96}}], "zero_point_energy_meV_per_atom": 23.9, "vibrational_free_energy_meV_per_atom": {"50 K": 23, "100 K": 16, "200 K": -10, "298 K": -48, "600 K": -207, "1000 K": -478}, "vibrational_entropy_J_per_K_mol_atoms": {"50 K": 6.7, "100 K": 17.5, "200 K": 32.1, "298 K": 41.4, "600 K": 58.5, "1000 K": 71.1}, "isochoric_heat_capacity_J_per_K_mol_atoms": {"50 K": 11.8, "100 K": 18.8, "200 K": 22.8, "298 K": 23.9, "600 K": 24.7, "1000 K": 24.8}, "isochoric_specific_heat_at_298_K_J_per_g_K": 0.24, "mean_on_site_force_constant_N_per_m": {"Sr": 73, "Bi": 64, "Sb": 73, "O": 86}, "rms_displacement_along_one_axis_at_298_K_Å": {"Sr": 0.106, "Bi": 0.099, "Sb": 0.096, "O": 0.113}, "rms_displacement_along_one_axis_at_0_K_Å": {"Sr": 0.045, "Bi": 0.036, "Sb": 0.04, "O": 0.066}, "rms_displacement_by_axis_at_298_K_Å": {"Sr": {"c": 0.11, "perpendicular to c": 0.104}, "Bi": {"c": 0.092, "perpendicular to c": 0.102}, "Sb": {"c": 0.093, "perpendicular to c": 0.098}, "O": {"c": 0.154, "perpendicular to c": 0.086}}}, "structure": {"cell": {"a": 4.967, "c": 17.503}, "sites": [["Sr", "2a", 0, 0, 0], ["Sr", "2a", 0, 0, 0.3391], ["Sr", "4b", 0, 0.5, 0.1612], ["Bi", "2a", 0, 0, 0.8021], ["Sb", "2a", 0, 0, 0.5263], ["O", "2a", 0, 0, 0.1493]], "relaxed_in": "r²SCAN+rVV10", "starting_structure": "a calculated one, made by putting other elements into a structure from the Materials Project or the Crystallography Open Database and relaxing it with the learned potential PET-OMat"}, "ground_state": {"method": "r²SCAN+rVV10", "program": "dft", "energy_above_hull_meV_per_atom": 0, "magnetic_order": "none"}, "notes_on_the_results": {"notes": ["The zone's boundary is listed only where a wave doubles the cell. The softest mode there has 44% of its kinetic energy on Sr, 37% on Bi and 17% on Sb, and moves the atoms mostly perpendicular to c."]}, "run_times": {"this_property": ["r²SCAN+rVV10 single point (7 atoms, 200 k-points): 27 s on 4 vCPUs (AMD EPYC).", "r²SCAN+rVV10 single point, 39 runs: from 14 s (7 atoms, 200 k-points) to 31 s (14 atoms, 100 k-points) on 16 vCPUs, summing to 14 min.", "r²SCAN DFPT permittivity and Born charges with their ground state (7 atoms, 100 k-points, 600-point k-mesh for the density and further k-points of its own for the field's response): 56 s on 16 vCPUs (AMD EPYC).", "phonopy, phonon spectrum and thermal properties from given force constants (7 atoms): 2 s on 4 vCPUs (AMD EPYC).", "phonopy, phonon density of states from given force constants (7 atoms): 2 s on 4 vCPUs (AMD EPYC).", "phonopy, phonon dispersion from given force constants (7 atoms): 2 s on 4 vCPUs (AMD EPYC).", "Together these used 4.1 vCPU-hours."]}}